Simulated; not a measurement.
{"formula": "Ti2MoC2", "space_group": "C2/m", "property": "optical response and colour of a metal", "method": {"name": "r²SCAN", "program": "dft", "known_error": "In our tests on 21 metals, its reflectance near 633 nm missed the measured one by 4 percentage points in the median, but by 19 to 28 in copper, TiN and AuAl₂, and in an earlier test by 38 in VN."}, "notes": ["The spectrum is that of independent particles, without local fields or spin–orbit coupling. The free electrons' damping isn't calculated, but taken as 0.1 eV. The transitions between bands are smeared by 0.1 eV, and their lifetimes, which would smooth peaks and dips, are left out.", "A reflectance is a flat surface's at normal incidence, and the colour is that of its mirror reflection in daylight. They and ε are means over polarisations. The film is free-standing and has that mean ε, and the sunlight is AM1.5G. The sphere is far smaller than the wavelength, and a value for a range is a mean over photon energy.", "The lowest plasmon is taken as the first energy at which ε₁ rises through zero with an ε₂ under 2, or under 5 if that zero is sharp. The strongest peak of energy loss can lie far higher. Over 8 eV ε₁ often grazes zero, so the plasmon can be many eV wide, and another zero could have counted. Its energy hasn't been tested against measurement."], "structure": {"cell": {"a": 9.547, "b": 4.356, "c": 6.036, "beta": 109.54}, "sites": [["Ti", "4i", 0.0064, 0, 0.2423], ["Ti", "4i", 0.3356, 0, 0.9222], ["Mo", "4i", 0.3424, 0, 0.4125], ["C", "4i", 0.1661, 0, 0.0844], ["C", "4i", 0.4996, 0, 0.2508]], "relaxed_in": "r²SCAN", "starting_structure": "a calculated one from the Alexandria database"}, "values": {"unscreened_plasma_energy_of_free_electrons_eV": 3.53, "least_unscreened_plasma_energy_over_polarisations_eV": 3.13, "polarisation_of_plasmon_and_onset": "in the direction in which the crystal conducts best", "lowest_plasmon_eV": 22.56, "interband_onset_eV": null, "reflectance_percent": {"450 nm": 44, "550 nm": 46, "633 nm": 52, "650 nm": 52}, "permittivity_at_633_nm": {"ε1": 0.79, "ε2": 19}, "interband_ε2": {"0.5 eV": 69, "0.75 eV": 43, "1 eV": 34, "1.25 eV": 25, "1.5 eV": 23, "2 eV": 18, "3 eV": 16, "5 eV": 11}, "colour_CIELAB": {"L*": 74, "a*": 3, "b*": 3, "C*": 4}, "sunlight_absorbed_by_an_opaque_piece_percent": 45, "daylight_through_a_10_nm_film_percent": 28, "width_of_hyperbolic_range_eV": 0.0, "absorption_of_a_small_sphere_in_water_um2_per_um3": {"400 to 700 nm": 14, "700 to 1350 nm": 5.8}, "mean_interband_ε2_from_800_to_2500_nm": 36}, "ground_state": {"method": "r²SCAN", "program": "dft", "energy_above_hull_meV_per_atom": 126, "magnetic_order": "none"}, "notes_on_the_results": {"notes": ["The free electrons' plasma energy is 3.53 eV (3.8 at 3° from c, 3.7 along b and 3.1 nearly perpendicular to the bc plane). The plasmon is given for light polarised in the direction in which the crystal conducts best. That polarisation's ε₁ first rises through zero at 2.05 eV, but with an ε₂ of 15 that is too damped to count as a plasmon. The lowest zero that is sharp, or has little loss, is the plasmon at 22.56 eV.", "For light polarised in the direction in which the crystal conducts best, the ε₂ of the transitions between bands is already over 1 at 0.3 eV, the lowest energy that is looked at, so no onset is given. A clear window, in which it stays under 1 just above the plasmon, is looked for only where the plasmon lies under 5 eV.", "At 633 nm, by axis, ε is −1.6 + 20i nearly perpendicular to the ab plane, 1.6 + 19i along b and 2.3 + 17i at 7° from a. Depending on the polarisation, the reflectance runs from 48 to 56%, a contrast of 8 points.", "The absorption of a small sphere of it in water has no strong, clear peak between 0.5 and 5 eV, but rises to 46 μm² per μm³ by 5 eV. The sphere's plasmon needs ε₁ near −3.5 and a small ε₂.", "From 4.09 eV to 5.97 eV, ε₁ is negative for one polarisation and positive for another, and that is the widest of several such stretches. But to count as hyperbolic it has to be larger in size than ε₂ in both, and no such range is 0.05 eV wide. Within that stretch it comes nearest at 4.32 eV, where ε is −1.7 + 13i at 5° from a and 2.0 + 15i nearly perpendicular to the ab plane."]}, "run_times": {"this_property": ["r²SCAN single point with independent-particle optics (10 atoms, 480 k-points, 69 empty bands): 47 min on 4 vCPUs (AMD EPYC)."]}}